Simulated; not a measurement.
{"formula": "Ta4Mo3Rh", "space_group": "Pmmm", "property": "Bader charges", "method": {"name": "r²SCAN, with Bader's analysis of the density", "program": "our DFT code", "known_error": "In our tests on over 100 crystals, our DFT code's and VASP's mean charges of an element differed by 0.01 e in the median, and by about 0.3 e at most, in perchlorates, where our DFT code's match a calculation with all the electrons."}, "notes": ["Sites are numbered by element in the order of the structure's list, and are given only where an element's atoms differ by 0.05 e or more.", "A Bader charge is not an oxidation state: in a salt it's usually smaller, and in an alloy it also counts how the atoms share the space.", "Our own script averages the atoms' charges, and gives any maximum of the density on a bond between two like atoms of a non-metal or metalloid to those atoms.", "Electrons between the atoms, as in an electride, count as an atom's unless the density has a maximum there.", "The values leave out spin–orbit coupling."], "values": {"mean_charges_e": {"Ta": 0.77, "Mo": -0.56, "Rh": -1.37}, "charges_of_unlike_sites_e": {"Ta1": 0.63, "Ta2": 0.92, "Ta3": 0.76, "Mo1": -0.62, "Mo2": -0.54}, "mean_basin_volumes_Å3": {"Ta": 15.0, "Mo": 17.5, "Rh": 19.0}}, "structure": {"cell": {"a": 3.215, "b": 4.531, "c": 9.023}, "sites": [["Ta", "1a", 0, 0, 0], ["Ta", "1c", 0, 0, 0.5], ["Ta", "2r", 0, 0.5, 0.2482], ["Mo", "1f", 0.5, 0.5, 0], ["Mo", "2s", 0.5, 0, 0.256], ["Rh", "1h", 0.5, 0.5, 0.5]], "relaxed_in": "r²SCAN", "starting_structure": "a calculated one from the Alexandria database"}, "ground_state": {"method": "r²SCAN", "program": "our DFT code", "energy_above_hull_meV_per_atom": 10, "magnetic_order": "none"}, "run_times": {"this_property": ["Our DFT code, r²SCAN single point with Bader charges (8 atoms, 640 k-points): 40 s on 4 vCPUs (AMD EPYC)."]}}